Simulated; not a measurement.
{"formula": "FrK2Au3Bi2", "space_group": "R-3m", "property": "effective masses", "method": {"name": "r²SCAN+rVV10 without spin–orbit coupling or phonons, as the bare bands' conductivity masses, averaged over each edge's carriers at 300 K", "program": "The DFT code and BoltzTraP2 26.3.1", "known_error": "Without spin–orbit coupling, masses in compounds of Tl, Pb, Bi, Po or At can be far off, and in our tests on two lead chalcogenides were about four times the measured ones or more."}, "notes": ["A carrier's mass is the harmonic mean over directions.", "The distance to the next band is the least at one k-point, among the states within 0.1 eV of the edge.", "Spin–orbit coupling on its heavy atoms can change the masses markedly.", "Coordinates of k are in the reciprocal axes of the conventional cell.", "The remaining notes are on the crystal's structure and ground state.", "Nearly all the compounds of Fr from which the hull is built are copies of like elements' compounds, so a missing competing phase is likelier than usual.", "Without spin–orbit coupling, the gap in r²SCAN+rVV10 of a compound of Pb, Bi or Po can be far wider than the real one, as it is in PbTe and Bi₂Te₃.", "With spin–orbit coupling a gap in r²SCAN+rVV10 is usually too narrow, so it needn't be nearer the real one than the gap without."], "structure": {"cell": {"a": 6.359, "c": 22.23}, "sites": [["Fr", "3a", 0, 0, 0], ["K", "6c", 0, 0, 0.4233], ["Au", "9d", 0.5, 0, 0.5], ["Bi", "6c", 0, 0, 0.259]], "relaxed_in": "r²SCAN+rVV10", "starting_structure": "a guess, made by putting other elements into another crystal's structure, with its cell estimated from like compounds, by learned potentials and a fit to DFT's volumes"}, "values": {"electron_mass_mₑ": 0.21, "electron_masses_by_direction_mₑ": {"in the ab plane": 0.16, "along c": 0.5}, "electron_density_of_states_mass_mₑ": 0.23, "effective_density_of_conduction_states_at_300_K_per_cm3": 2.7e+18, "conduction_bottom_at": "zone-boundary point k = (0, 0, 1.5)", "distance_to_the_next_conduction_band_eV": 0.77, "hole_mass_mₑ": 0.35, "hole_masses_by_direction_mₑ": {"in the ab plane": 0.52, "along c": 0.21}, "hole_density_of_states_mass_mₑ": 1.9, "effective_density_of_valence_states_at_300_K_per_cm3": 6.7e+19, "valence_top_at": "zone-boundary point k = (0, 0.5, 1)", "distance_to_the_next_valence_band_eV": 0.25}, "ground_state": {"method": "r²SCAN+rVV10", "program": "dft", "energy_above_hull_meV_per_atom": 0, "magnetic_order": "none"}, "run_times": {"this_property": ["r²SCAN+rVV10 single point with band energies, 2 runs (8 atoms, 108 k-points): 23 s (bands at 32 k-points) and 28 s (bands at 1 k-point) on 4 vCPUs.", "r²SCAN+rVV10 single point with band energies, 5 runs (8 atoms, 108 k-points): from 12 s (bands at 180 k-points) to 29 s (bands at 255 k-points) on 16 vCPUs (AMD EPYC), summing to 99 s.", "BoltzTraP2, band interpolation and Boltzmann transport (8 atoms, 3 bands, 691 irreducible k-points): 21 s on 4 vCPUs (AMD EPYC).", "Together these used 31 vCPU-minutes."]}}